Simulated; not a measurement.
{"formula": "Ti5Al2C3", "space_group": "R-3m", "property": "surface energy and work function", "of": {"face": "(0 0 0 1)", "terminations": ["Ti, with C at 1.07 Å beneath it as cut", "Al, with Ti at 2.28 Å and C at 3.43 Å beneath it as cut"]}, "method": {"name": "r²SCAN on a slab", "program": "dft", "known_error": "In our r²SCAN tests, work functions were 0.2 eV too low on average and up to 0.7 (37 faces of 16 crystals), and five elements' mean surface energies within 21% of measurement; compounds' are untested."}, "notes": ["The surface stress is rough: in our test on one face of a metal, it went from 0.8 to 1.9 N/m with the mesh and the thickness.", "The cut breaks 36.9 Ti–Al (2.90 Å) bonds per nm², for the two new faces together.", "The slab's two sides differ, so its energy and stress are their means, and any pair of numbers is in the order of the terminations.", "The slab is bare and stoichiometric. A learned potential (PET-OMat) chose its cut and starting positions, from which r²SCAN relaxed it, with its middle held. A reconstruction may have been missed, and no other thickness was tried."], "structure": {"cell": {"a": 3.064, "c": 48.531}, "sites": [["Ti", "3a", 0, 0, 0], ["Ti", "6c", 0, 0, 0.1903], ["Ti", "6c", 0, 0, 0.2845], ["Al", "6c", 0, 0, 0.0961], ["C", "3b", 0, 0, 0.5], ["C", "6c", 0, 0, 0.36]], "relaxed_in": "r²SCAN", "starting_structure": "a calculated one from the Materials Project", "slab": {"atoms": 10, "thickness_A": 16.2, "surface_cell": {"a": 3.06, "b": 3.06, "gamma": 120.0}}}, "values": {"mean_surface_energy_J_per_m2": 2.1, "work_function_eV": [4.72, 4.25], "mean_tensile_surface_stress_averaged_over_directions_N_per_m": 1.3, "outer_atoms_move_out_from_slab_middle_A": [{"Ti": -0.03}, {"Al": -0.05}]}, "ground_state": {"method": "r²SCAN", "program": "dft", "energy_above_hull_meV_per_atom": 0, "magnetic_order": "none"}, "notes_on_the_results": {"notes": ["Another cut of this face gives 2.17 J/m², as the mean of its two sides."]}, "run_times": {"this_property": ["The learned potential PET-OMat, first guess at the structure, which DFT may not use (10 atoms): 7 s on 4 vCPUs (AMD EPYC).", "The learned potential PET-OMat, screening and relaxations of candidate slabs, 3 runs (at most 112 atoms): from 96 s (1 face) to 5.2 min (14 faces) on 16 vCPUs, summing to 8.6 min.", "r²SCAN relaxation in a fixed cell, 6 runs (cell with vacuum): from 9 s (10 atoms, 144 k-points, 4 steps) to 20 min (80 atoms, 18 k-points, 6 steps) on 16 vCPUs, summing to 47 min.", "r²SCAN single point, 2 runs (10 atoms, 324 k-points, cell with vacuum): 12 to 13 s each on 4 vCPUs (AMD EPYC).", "r²SCAN single point, 9 runs: from 11 s (10 atoms, 1,620 k-points) to 8.4 min (80 atoms, 36 k-points, cell with vacuum) on 16 vCPUs, summing to 20 min.", "Together these used 20 vCPU-hours.", "These runs were for 6 cuts of its faces together."]}}